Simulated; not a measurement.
{"formula": "TaCoNiZn", "space_group": "F-43m", "property": "Bader charges", "method": {"name": "r²SCAN, with Bader's analysis of the density", "program": "our DFT code", "known_error": "In our tests on over 100 crystals, our DFT code's and VASP's mean charges of an element differed by 0.01 e in the median, and by about 0.3 e at most, in perchlorates, where our DFT code's match a calculation with all the electrons."}, "notes": ["A Bader charge is not an oxidation state: in a salt it's usually smaller, and in an alloy it also counts how the atoms share the space.", "Our own script averages the atoms' charges, and gives any maximum of the density on a bond between two like atoms of a non-metal or metalloid to those atoms.", "Electrons between the atoms, as in an electride, count as an atom's unless the density has a maximum there.", "The values leave out spin–orbit coupling.", "The remaining notes are on the crystal's structure and ground state.", "r²SCAN puts the magnetic metals Cr, Fe and Co too low in energy beside many of their compounds, so one that has been made can seem unstable, most of all where that element is among its competing phases.", "r²SCAN can give a metal moments that are too large, or that the real one lacks, and can choose the wrong order."], "caution": "The crystal's structure or ground state is in some doubt; see the notes after the results.", "values": {"mean_charges_e": {"Ta": 1.16, "Co": -0.5, "Ni": -0.7, "Zn": 0.04}, "mean_basin_volumes_Å3": {"Ta": 13.7, "Co": 13.0, "Ni": 13.3, "Zn": 11.8}}, "structure": {"cell": {"a": 5.916}, "sites": [["Ta", "4a", 0, 0, 0], ["Co", "4c", 0.25, 0.25, 0.25], ["Ni", "4d", 0.75, 0.75, 0.75], ["Zn", "4b", 0.5, 0.5, 0.5]], "relaxed_in": "r²SCAN", "starting_structure": "a calculated one from the Alexandria database"}, "ground_state": {"method": "r²SCAN", "program": "our DFT code", "energy_above_hull_meV_per_atom": 11, "magnetic_order": "ferromagnetic"}, "notes_on_the_results": {"notes": ["The remaining notes are on the crystal's structure and ground state.", "The crystal's relaxation moved far from the starting structure.", "The crystal's relaxation began in space group I-4m2 with 4 atoms in the primitive cell, and ended within 0.03 Å of the higher symmetry of space group F-43m."]}, "run_times": {"this_property": ["Our DFT code, r²SCAN single point with Bader charges (4 atoms, 16×16×16 k-mesh, spin-polarised): 74 s on 4 vCPUs (AMD EPYC)."]}}